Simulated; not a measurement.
{"formula": "CdSO4·H2O", "space_group": "P2_1/c", "property": "point defect", "of": {"defect": "Y on Cd's site"}, "method": {"name": "r²SCAN supercell at one k-point, searched from several starting structures in PBEsol, corrected for its size, and set against HSE06's band edges", "program": "VASP 6.6.1, with our DFT code for the band edges and the permittivity, and pydefect 0.10.1 for the correction"}, "notes": ["Charges from +1 to −1 were calculated, in a supercell of 108 atoms whose images lie 10.6 Å apart. There, at one mean-value k-point, away from Γ, VASP relaxed ten defect structures with PBEsol, and then, with r²SCAN, the best at each charge that the defect held. A relaxation stops, often at its first step in the second functional, once it is predicted to gain under 4 meV more in the first or 8 meV in the second, and that gain is counted. One that runs out of steps may have up to 50 meV left. The size correction (after Kumagai and Oba) uses a static permittivity of 6.5 to 7.8 by axis.", "Only the nearest neighbours are listed, so longer bonds may be left out.", "The remaining notes are on the crystal's structure and ground state.", "The gap in r²SCAN is typically 20 to 30% too narrow, by our tests."], "caution": "Some of these results are doubtful; see the notes after them.", "structure": {"cell": {"a": 7.646, "b": 7.438, "c": 8.168, "beta": 122.5}, "sites": [["Cd", "4e", 0.2162, 0.2389, 0.4547], ["H", "4e", 0.2071, 0.5199, 0.6908], ["H", "4e", 0.4267, 0.0696, 0.3003], ["S", "4e", 0.2562, 0.6185, 0.2425], ["O", "4e", 0.1135, 0.7356, 0.6148], ["O", "4e", 0.1328, -0.0001, 0.7885], ["O", "4e", 0.2771, 0.098, 0.235], ["O", "4e", 0.3302, 0.5142, 0.1349], ["O", "4e", 0.4351, 0.6979, 0.4161]], "relaxed_in": "r²SCAN", "starting_structure": "a calculated one from the Materials Project"}, "values": {"stable_charges": null, "transition_levels": null, "formation_energy_with_fermi_level_at_valence_band_top_eV": null, "formation_energy_with_fermi_level_in_mid_gap_eV": null}, "ground_state": {"method": "r²SCAN", "program": "our DFT code", "energy_above_hull_meV_per_atom": 0, "magnetic_order": "none"}, "notes_on_the_results": {"notes": ["The band edges are HSE06's, by our DFT code, 5.6 eV apart. Aligned by the mean electrostatic potential, HSE06's valence-band top lies 0.81 eV below r²SCAN's, and its conduction-band bottom 0.42 eV above r²SCAN's, whose gap is 4.39 eV with the supercell's settings. Unless it is said below, a deep level stays put while those edges move, so its depth changes by that edge's shift.", "The defect's levels aren't settled, since at a charge of −1 the whole cell rearranged. Started from the same rearrangement, the perfect supercell gains nothing that matters in PBEsol, so the rearrangement is the defect's own, and reaches too far for this cell.", "The study goes on without counting those runs of the defect, so none of the numbers below is settled. That leaves no calculated state at a charge of −1, though one there may be stable. It may lie far lower, so any formation energy below may be far too high, and any charge beyond those that were calculated is a guess. As the Fermi level rises through the gap, the defect's charge goes from +1 to 0. (+1/0) lies 4.77 eV above the valence-band top and 0.86 eV below the conduction-band bottom: its electron traps itself on a single Cd (one with 6 O neighbours). That comes from the closed shell's own orbital, counted from the band edge, which avoids the self-interaction that spreads such a carrier. This level moves with that edge, so HSE06's shift is no part of its depth.", "At a charge of +1, it has 7 O at 2.23 to 2.53 Å, where Cd had 6 O at 2.26 to 2.41 Å. At a charge of 0 the defect has the trapped electron. 60% of its orbital is on one Cd, with 6% on one O nearby. The Cd's 6 bonds to O, of 2.27 to 2.42 Å, lengthen by between 0.18 and 0.31 Å.", "Formation energy, not settled: 0.15 eV with the Fermi level in mid-gap (−2.66 eV at the valence-band top and 2.10 eV at the conduction-band bottom), under the conditions of growth that favour the defect most, with chemical potentials, counted from the elements at 0 K, of −7.65 eV for Y and −1.11 eV for Cd, in equilibrium with H₂ gas at 1000 K and 1 bar and solid Y(SO₄)(OH) from the Materials Project. Where the energy is below zero, the defect would form until it had moved the Fermi level.", "At a charge of 0 the defect can capture a hole from the valence-band top, which frees 4.77 eV. Its luminescence isn't settled, since its levels aren't, so these numbers are only for information. The atoms then move, by 4.1 amu^½ Å in mass-weighted distance, and give 1.52 eV to phonons, so the emission peaks at 3.25 eV. Of that relaxation, 0.37 eV is the correction for the cell's size, mostly for the ions' polarisation beyond it. The motion and its forces are only those within the cell. By the forces that set off that motion, the phonons' mean energy is 71 meV, and so the Huang–Rhys factor is 22. That makes the band 0.77 eV wide at half its height in the cold, and 0.82 eV at 300 K. The two states' parabolas cross 1.7 eV up, which is the classical barrier to capture without light. Any error in HSE06's gap passes into these energies.", "At a charge of −1 at least one starting structure didn't settle, or rearranged the whole cell, and is left out. At a charge of −1 the extra electrons spread widely from each of the search's usual starting structures that settled in PBEsol, whose conduction band lies too low. So four distorted starting structures were relaxed again at a k-point where that band lies 0.55 eV higher. The lowest structure that kept those electrons localised is the best at that charge back at the usual k-point, but its distortion reaches too far for this cell. A DX centre isn't ruled out.", "These further numbers aren't settled. A state at a charge of −1 isn't counted, since the whole cell rearranged. If it is counted, then by r²SCAN's own states, at +1 and −1, without the trapped one, (+1/−1) lies 0.32 eV below the conduction-band bottom."], "on_the_method": {"known_error": "Twenty donors' levels were 0.15 eV from measured ones on average, but the seven deeper than 0.1 eV were 0.4 off and the worst 1.4; formation energies were 0.5 eV off for Schottky and Frenkel pairs, nearly all in halides, and a like calculation of neutral oxygen vacancies was 0.8 eV off."}}, "run_times": {"this_property": ["Our DFT code, r²SCAN single point (36 atoms, 3×3×3 k-mesh): 8 s on 4 vCPUs (AMD EPYC).", "Our DFT code, HSE06 single point (36 atoms, 20 k-points): 95 s on 16 vCPUs (AMD EPYC).", "Our DFT code, r²SCAN single point with band energies (36 atoms, 48 k-points, bands at 4 k-points): 8 s on 16 vCPUs (AMD EPYC).", "Our DFT code, r²SCAN DFPT Γ-point phonons, permittivity and Born charges with their ground state (36 atoms, 3×3×3 k-mesh, further k-points of its own for the field's response): 82 s on 16 vCPUs (AMD EPYC).", "pydefect, finite-size charge corrections, 19 runs: 2 to 6 s each on 4 vCPUs (Intel Xeon), summing to 52 s.", "Its runs, timed or not, include those on the perfect crystal, and any on an element, but not those behind its hull of competing phases."]}}